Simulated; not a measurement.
{"material": "amorphous SiO₂/largely crystalline HfO₂ with an oxide layer of 75% Ge and 25% In", "family": "dipole layers between amorphous silica and largely crystalline hafnia", "design": {"dopant": "In", "codopant": "Ge", "share": 75}, "added_cations_1e14_per_cm2": {"Ge": 5.44, "In": 1.81}, "method": "Learned potentials made this structure. NEP89 quenched the two films, and PET-MAD relaxed them, and then, with every mass set to 25 u, melted the middle of the stack at 5000 K, held it at 3200 K for 4.5 ps, cooled it to 1400 K in 9 ps and then to 100 K, and relaxed it. r²SCAN at 500 eV (PAW, Γ point, dipole correction) then relaxed it for up to 12 steps, towards 0.12 eV/Å. Atoms tagged 0 stayed where the potentials put them, and those tagged 2 moved as one body. The undoped stacks' and crystalline oxides' values were calculated beforehand in the DFT code, with the same PAW files. A threshold shift is the vacuum step of a blank, which is the same stack with a layer of HfO₂, less this stack's.", "check_against_measurements": "This method missed its check: for six elements, differences between mean shifts were 0.32 V off, where 0.25 was allowed and predicting no change gives 0.44. That supports a large change's direction, and not its size. The other quantities are unchecked. No measured shift was compared for Ge. No measured shift was compared for In.", "limits": "There is no silicon channel, gate metal or fixed charge, and the layer was put at the interface by hand. The potentials have no explicit long-range electrostatics. PET-MAD's energies favour large dipoles more than r²SCAN's do, so it probably exaggerates differences between layers. The slab's free faces can set its gap. The melt's height is fixed by an assumed volume for each oxide, which the added thickness mostly repeats.", "note": "This is one small glass. Its step scatters from glass to glass by 0.6 to 1.2 V, depending on the layer, so only the mean of many is a prediction. A state's shares are as the DFT code divides it among the atoms, and another division would give other shares.", "zero_of_the_shifts": "The blank only adds HfO₂ to HfO₂, which should shift nothing, yet its vacuum step lies 0.26 ± 0.05 V from that of the stack with no layer, for an unknown cause. So the zero of these shifts is unsure by about that much, and those from the blank were mostly more negative than the measured ones. This layer's mean shift is negative from the blank and positive from the stack with no layer, so the calculation doesn't show which way it moves a threshold.", "threshold_shift_of_all_cells_V": {"mean": -0.107, "standard_error": 0.071, "cells": 124, "mean_from_the_stack_with_no_layer": 0.168}, "r2SCAN": {"vacuum_step_hafnia_less_silica_eV": -1.008, "slab_gap_eV": 3.332, "highest_filled_state_shares": {"O": 0.95, "Si": 0.0, "Hf": 0.04, "Ge": 0.0, "In": 0.01}, "lowest_empty_state_shares": {"O": 0.57, "Si": 0.03, "Hf": 0.06, "Ge": 0.17, "In": 0.17}, "threshold_shift_V": -0.374, "largest_force_left_eV_per_angstrom": 0.108, "dopants": {"Ge": {"effective_coordination_number": 4.19, "oxygen_bond_angstrom": 1.787, "share_of_its_oxygens_on_Si": 0.25, "share_of_its_oxygens_on_Hf": 0.6}, "In": {"effective_coordination_number": 4.56, "oxygen_bond_angstrom": 2.141, "share_of_its_oxygens_on_Si": 0.4, "share_of_its_oxygens_on_Hf": 0.4}}, "Si_O_Si_bridges": 43, "oxygens_on_one_Si": 10, "O_O_bonds": 0}, "structure_from_the_learned_potentials": {"cell_angstrom": [10.5, 10.5, 29.0], "elements": "O O O O O O O O Si O Si O O O Si O Si O O Si O Si O O Si Si Si O O O Si O O O Si O Si O O O Si O O O O O O O O Si Si Si Si O Si O O O O Si O O Si O Si O Si O O O Si Si Hf O O Hf Hf O O O O Hf O O O O O Hf O Hf O O O O Hf O O Hf O Hf O Hf O O O O O O Hf O O O O Hf Hf Hf O Hf O O Hf O O O Hf O Hf O O O Hf Hf O O Hf O Hf O O O Hf O Hf O Ge Ge O O O Ge Ge O Ge Ge In O O O O O In O O O O O O", "tags": "00101010110110110010100000011110010101010110100010100010111100111010101121212222121221211112112121121212221122221211212211212212212211211112121111111111111111111111111", "positions_angstrom": [[5.346, 7.885, 5.498], [6.791, 5.822, 5.899], [6.926, 10.36, 10.615], [0.037, 2.566, 6.714], [5.561, 7.536, 16.396], [3.437, 4.273, 8.133], [8.553, 5.621, 12.127], [1.665, 0.792, 5.746], [4.086, 7.712, 11.276], [7.139, 2.184, 9.972], [1.586, 2.216, 6.508], [6.972, 4.645, 9.762], [0.493, 9.181, 10.784], [2.336, 8.826, 7.245], [7.749, 0.77, 9.544], [2.047, 3.176, 10.282], [7.77, 0.373, 6.347], [4.191, 5.452, 5.875], [5.672, 3.485, 11.79], [1.474, 7.513, 7.721], [5.463, 6.77, 13.989], [8.383, 5.905, 6.168], [7.542, 0.557, 7.943], [5.347, 9.317, 7.695], [9.937, 8.491, 5.958], [5.214, 8.133, 8.81], [2.143, 9.734, 5.884], [0.014, 3.836, 11.884], [4.763, 6.253, 11.358], [3.941, 8.281, 9.74], [10.278, 0.09, 11.155], [5.153, 6.782, 7.894], [8.458, 3.424, 8.034], [2.043, 2.982, 13.105], [2.932, 2.97, 8.948], [5.136, 8.79, 11.952], [5.375, 6.476, 6.297], [10.103, 7.98, 13.528], [8.534, 5.994, 7.794], [2.563, 7.83, 11.778], [9.028, 3.075, 6.536], [7.68, 8.432, 12.374], [9.768, 5.006, 9.815], [8.937, 9.77, 6.048], [0.406, 6.527, 11.466], [9.098, 7.178, 5.422], [3.725, 9.862, 5.443], [1.899, 6.135, 6.942], [9.317, 0.567, 9.923], [8.52, 4.809, 8.904], [6.598, 8.938, 11.236], [2.922, 4.879, 6.702], [5.168, 9.394, 6.066], [10.449, 7.977, 7.413], [8.716, 10.151, 16.344], [0.84, 8.941, 5.18], [6.507, 8.008, 9.864], [0.817, 1.271, 11.47], [9.404, 10.346, 12.508], [1.263, 2.816, 11.703], [6.382, 10.398, 5.633], [2.355, 1.893, 7.895], [1.234, 7.734, 10.828], [4.563, 2.74, 9.541], [8.916, 9.05, 13.337], [8.192, 1.866, 5.839], [5.601, 3.322, 13.423], [2.261, 3.598, 5.911], [1.567, 7.276, 9.306], [8.988, 4.465, 5.684], [9.921, 5.264, 11.415], [5.989, 3.276, 10.153], [3.89, 2.43, 23.395], [8.977, 3.365, 17.636], [2.602, 4.183, 23.765], [5.368, 7.546, 18.454], [1.225, 4.182, 22.296], [0.103, 9.432, 21.999], [7.883, 5.925, 21.805], [7.877, 9.427, 21.804], [6.576, 4.54, 13.903], [3.887, 9.43, 23.396], [6.617, 2.547, 18.263], [5.356, 5.931, 21.998], [5.041, 7.68, 23.816], [4.077, 2.605, 18.202], [2.629, 9.43, 21.813], [5.343, 4.18, 18.634], [4.236, 5.832, 18.247], [0.294, 4.208, 18.202], [6.163, 9.465, 18.365], [7.847, 7.679, 23.757], [9.232, 0.758, 19.29], [3.996, 7.76, 19.993], [1.224, 7.683, 22.297], [9.248, 7.802, 19.8], [2.596, 0.68, 23.767], [2.65, 9.364, 19.685], [1.398, 7.667, 20.114], [3.893, 5.93, 23.393], [1.536, 0.643, 20.246], [6.476, 4.182, 22.29], [4.736, 0.712, 16.379], [10.288, 7.683, 23.82], [5.043, 4.181, 23.818], [2.599, 7.683, 23.769], [3.338, 5.838, 15.626], [1.086, 2.189, 18.322], [9.136, 9.43, 23.388], [2.633, 5.934, 21.812], [0.105, 2.432, 21.999], [5.352, 9.432, 22.0], [3.976, 4.176, 20.133], [9.138, 2.431, 23.389], [5.423, 0.914, 18.267], [2.094, 4.249, 14.698], [5.039, 0.681, 23.82], [2.714, 2.379, 19.7], [7.846, 0.683, 23.753], [10.286, 0.681, 23.817], [0.169, 7.63, 18.378], [1.456, 5.993, 18.243], [7.849, 4.183, 23.766], [1.108, 3.961, 16.314], [6.469, 0.682, 22.288], [7.879, 2.439, 21.805], [7.843, 9.442, 19.572], [0.108, 5.933, 22.004], [10.29, 4.18, 23.819], [3.915, 0.439, 19.489], [1.222, 0.682, 22.295], [9.137, 5.929, 23.391], [1.498, 4.124, 20.006], [6.762, 4.204, 20.174], [6.472, 7.682, 22.287], [6.748, 7.681, 20.121], [2.855, 5.924, 19.731], [6.818, 0.73, 20.108], [5.901, 4.514, 16.413], [2.631, 2.428, 21.813], [8.226, 5.959, 19.758], [5.353, 2.432, 22.0], [8.135, 2.592, 19.59], [9.34, 4.215, 19.957], [5.127, 5.378, 15.106], [2.694, 7.482, 16.2], [6.838, 5.926, 18.287], [5.928, 9.665, 14.306], [10.034, 0.574, 16.59], [5.992, 0.649, 15.226], [5.094, 8.275, 14.896], [8.765, 9.07, 17.59], [0.183, 0.677, 18.26], [10.355, 6.76, 14.755], [8.001, 4.943, 16.64], [5.98, 1.858, 13.949], [0.875, 7.512, 16.121], [4.25, 3.98, 14.193], [3.346, 8.482, 14.897], [8.821, 6.172, 15.248], [6.588, 5.816, 12.136], [0.977, 5.667, 14.024], [0.993, 9.591, 18.33], [9.488, 5.96, 18.011], [7.382, 0.632, 16.342], [8.59, 9.477, 14.866], [3.194, 8.237, 17.694]]}, "structure_after_r2SCAN": {"cell_angstrom": [10.5, 10.5, 29.0], "elements": "O O O O O O O O Si O Si O O O Si O Si O O Si O Si O O Si Si Si O O O Si O O O Si O Si O O O Si O O O O O O O O Si Si Si Si O Si O O O O Si O O Si O Si O Si O O O Si Si Hf O O Hf Hf O O O O Hf O O O O O Hf O Hf O O O O Hf O O Hf O Hf O Hf O O O O O O Hf O O O O Hf Hf Hf O Hf O O Hf O O O Hf O Hf O O O Hf Hf O O Hf O Hf O O O Hf O Hf O Ge Ge O O O Ge Ge O Ge Ge In O O O O O In O O O O O O", "tags": "00101010110110110010100000011110010101010110100010100010111100111010101121212222121221211112112121121212221122221211212211212212212211211112121111111111111111111111111", "positions_angstrom": [[5.346, 7.885, 5.498], [6.791, 5.822, 5.899], [6.895, 10.372, 10.599], [0.037, 2.566, 6.714], [5.431, 7.314, 16.057], [3.437, 4.273, 8.133], [8.573, 5.629, 12.031], [1.665, 0.792, 5.746], [4.078, 7.684, 11.214], [7.145, 2.19, 9.969], [1.586, 2.216, 6.508], [6.974, 4.65, 9.738], [0.468, 9.122, 10.75], [2.336, 8.826, 7.245], [7.74, 0.771, 9.537], [2.032, 3.189, 10.255], [7.77, 0.373, 6.347], [4.191, 5.452, 5.875], [5.683, 3.541, 11.754], [1.474, 7.513, 7.721], [5.335, 6.745, 13.713], [8.383, 5.905, 6.168], [7.542, 0.557, 7.943], [5.347, 9.317, 7.695], [9.937, 8.491, 5.958], [5.214, 8.133, 8.81], [2.143, 9.734, 5.884], [-0.032, 3.74, 11.838], [4.782, 6.243, 11.172], [3.936, 8.343, 9.716], [10.285, 0.055, 11.089], [5.153, 6.782, 7.894], [8.458, 3.424, 8.034], [2.055, 2.929, 13.021], [2.932, 2.97, 8.948], [5.123, 8.758, 11.924], [5.375, 6.476, 6.297], [10.128, 7.985, 13.338], [8.534, 5.994, 7.794], [2.568, 7.797, 11.75], [9.028, 3.075, 6.536], [7.68, 8.429, 12.308], [9.807, 4.946, 9.766], [8.937, 9.77, 6.048], [0.468, 6.426, 11.406], [9.098, 7.178, 5.422], [3.725, 9.862, 5.443], [1.899, 6.135, 6.942], [9.311, 0.537, 9.874], [8.52, 4.809, 8.904], [6.584, 8.939, 11.203], [2.922, 4.879, 6.702], [5.168, 9.394, 6.066], [10.449, 7.977, 7.413], [8.726, 10.172, 16.207], [0.84, 8.941, 5.18], [6.515, 8.019, 9.833], [0.858, 1.21, 11.374], [9.391, 10.367, 12.43], [1.25, 2.762, 11.645], [6.382, 10.398, 5.633], [2.355, 1.893, 7.895], [1.236, 7.688, 10.812], [4.562, 2.73, 9.532], [8.928, 9.048, 13.232], [8.192, 1.866, 5.839], [5.624, 3.404, 13.404], [2.261, 3.598, 5.911], [1.597, 7.259, 9.291], [8.988, 4.465, 5.684], [9.942, 5.198, 11.369], [5.988, 3.279, 10.135], [3.741, 2.398, 23.13], [8.841, 3.366, 17.391], [2.452, 4.151, 23.5], [5.262, 7.506, 18.217], [1.076, 4.15, 22.03], [-0.047, 9.401, 21.734], [7.733, 5.894, 21.54], [7.728, 9.395, 21.539], [6.668, 4.564, 13.851], [3.738, 9.398, 23.131], [6.484, 2.488, 18.028], [5.206, 5.899, 21.733], [4.892, 7.648, 23.552], [3.953, 2.559, 17.95], [2.479, 9.399, 21.548], [5.227, 4.136, 18.367], [4.12, 5.807, 18.01], [0.175, 4.203, 17.958], [6.053, 9.404, 18.066], [7.697, 7.647, 23.492], [9.108, 0.723, 19.123], [3.889, 7.714, 19.751], [1.075, 7.651, 22.032], [9.118, 7.756, 19.598], [2.447, 0.649, 23.502], [2.56, 9.293, 19.425], [1.285, 7.636, 19.868], [3.743, 5.898, 23.128], [1.307, 0.6, 19.923], [6.327, 4.15, 22.025], [4.687, 0.647, 16.189], [10.138, 7.651, 23.556], [4.894, 4.149, 23.553], [2.449, 7.651, 23.504], [3.203, 5.911, 15.442], [0.976, 2.216, 18.124], [8.986, 9.398, 23.123], [2.483, 5.902, 21.547], [-0.044, 2.401, 21.734], [5.202, 9.401, 21.735], [3.84, 4.133, 19.868], [8.988, 2.4, 23.124], [5.284, 0.865, 18.094], [2.079, 4.241, 14.554], [4.889, 0.65, 23.555], [2.603, 2.388, 19.445], [7.696, 0.651, 23.488], [10.136, 0.65, 23.552], [0.017, 7.614, 18.155], [1.335, 5.996, 17.991], [7.699, 4.152, 23.501], [1.054, 3.941, 16.13], [6.319, 0.65, 22.023], [7.73, 2.408, 21.54], [7.725, 9.4, 19.331], [-0.041, 5.902, 21.739], [10.141, 4.148, 23.554], [3.754, 0.435, 19.312], [1.073, 0.65, 22.03], [8.988, 5.898, 23.126], [1.369, 4.135, 19.766], [6.636, 4.188, 19.902], [6.322, 7.65, 22.022], [6.608, 7.648, 19.866], [2.722, 5.886, 19.478], [6.658, 0.667, 19.846], [5.757, 4.464, 16.238], [2.481, 2.396, 21.548], [8.098, 5.914, 19.504], [5.204, 2.401, 21.735], [8.02, 2.562, 19.331], [9.214, 4.171, 19.724], [5.013, 5.551, 15.07], [2.608, 7.571, 15.965], [6.728, 5.929, 18.016], [5.997, 9.647, 14.201], [10.021, 0.578, 16.515], [5.991, 0.654, 15.095], [5.042, 8.276, 14.588], [8.704, 9.048, 17.421], [0.159, 0.639, 18.218], [10.312, 6.752, 14.559], [7.878, 4.909, 16.344], [5.95, 1.9, 13.865], [0.806, 7.565, 15.898], [4.249, 4.09, 14.068], [3.31, 8.552, 14.667], [8.768, 6.239, 15.08], [6.59, 5.78, 12.031], [0.892, 5.598, 13.867], [0.927, 9.511, 18.086], [9.362, 5.933, 17.776], [7.399, 0.652, 16.158], [8.64, 9.439, 14.763], [3.195, 8.293, 17.446]]}, "run_times": ["melt and quench of 2 cells with the learned potential PET-MAD, 64 runs (167 atoms): 2,345 to 8,513 s each on 4 vCPUs (AMD EPYC, Intel Xeon).", "r²SCAN relaxation, 126 runs (167 atoms): 116 to 744 s each on 16 vCPUs (AMD EPYC, Intel Xeon).", "HSE06 single point, 4 runs (167 atoms): 436 to 985 s each on 16 vCPUs (AMD EPYC, Intel Xeon).", "r²SCAN relaxation (167 atoms): 988 s on 16 vCPUs (Intel Xeon)."]}